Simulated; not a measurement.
{"formula": "Rb2Ce2MgSe6", "space_group": "C2/m", "property": "orbital make-up of the electronic states", "method": {"name": "r²SCAN+rVV10, with Löwdin's projections of the states", "program": "our DFT code", "known_error": "In our tests on 61 crystals, our DFT code and VASP agreed within 0.05 eV on a centre and 1 point on a share nine times in ten, but another choice of orbitals often changes a share by 10 to 60% of itself, and typically moves a centre by 0.1 eV, or by 0.3 for an early metal's d and 0.7 for a metal's p."}, "notes": ["Our DFT code projects the states on free atoms' orbitals, made orthogonal by Löwdin's method, and our own script averages over energy, so counts and shares are approximate.", "A shell's centre is the mean energy of the middle 80% of its filled states, over all its element's atoms, and its marks are the means around their 10% and 90% points. Its count includes its share of the bonds, so a formally empty shell has one too.", "Energies are from the valence-band top, and states are counted down to −12 eV, or −17 for Rb 4p, Ce 5d and Se 4p. A shell may have gaps between its marks, so its centre is a mean and needn't be a level. Weight in a distant band can pull a mark far out, and the centre too.", "The shares of the highest filled and the lowest empty state are means over any states that are degenerate with them. Those within 0.3 eV can differ, since a flatter band nearby can outweigh that state.", "The rest of the states lies in shells that aren't named, such as most elements' outer s, or in no orbital, as between the atoms. Most metals' empty p shells aren't projected on, so their neighbours' counts and shares take in part of that weight.", "The d shell of Ce is wide enough to take in part of the neighbours' states, so its weight in the filled states can be too high.", "These states are calculated without spin–orbit coupling, which would split Ce 4f, Rb 4p and Se 4p.", "The remaining notes are on the crystal's structure and ground state.", "r²SCAN leaves the 4f electron of trivalent Ce at the Fermi level, which can make an insulator a metal. A partly filled 4f shell has several states in r²SCAN, and a calculation can end in one that is up to 0.1 eV per atom above the lowest.", "The gap in r²SCAN+rVV10 is typically 20 to 30% too narrow, by our tests."], "caution": "The crystal's structure or ground state is in some doubt; see the notes after the results.", "values": {"filled_shells": {"Rb 4p": {"electrons_per_atom": 6.0, "centre_eV": -10.09, "lower_mark_eV": -10.5, "upper_mark_eV": -9.9}, "Ce 5d": {"electrons_per_atom": 2.1, "centre_eV": null, "lower_mark_eV": null, "upper_mark_eV": -0.7}, "Ce 4f": {"electrons_per_atom": 1.0, "centre_eV": -0.37, "lower_mark_eV": -1.2, "upper_mark_eV": -0.1}, "Se 4p": {"electrons_per_atom": 4.7, "centre_eV": -1.07, "lower_mark_eV": -2.3, "upper_mark_eV": -0.2}}, "shares_within_0.3_eV_of_the_valence_band_top_percent": {"Se 4p": 80, "Ce 4f": 16, "Ce 5d": 2, "the rest": 2}, "shares_within_0.3_eV_of_the_conduction_band_bottom_percent": {"Ce 4f": 97, "Se 4p": 2, "Ce 5d": 1, "the rest": 1}, "shares_of_the_highest_filled_state_percent": {"Se 4p": 66, "Ce 4f": 32, "the rest": 1}, "shares_of_the_lowest_empty_state_percent": {"Ce 4f": 100}}, "structure": {"cell": {"a": 7.175, "b": 12.385, "c": 8.367, "beta": 106.47}, "sites": [["Rb", "4g", 0, 0.1661, 0], ["Ce", "4h", 0, 0.3335, 0.5], ["Mg", "2c", 0, 0, 0.5], ["Se", "4i", 0.2636, 0, 0.3103], ["Se", "8j", 0.2286, 0.1647, 0.6915]], "relaxed_in": "r²SCAN+rVV10", "starting_structure": "a calculated one from the Alexandria database"}, "ground_state": {"method": "r²SCAN+rVV10", "program": "our DFT code", "energy_above_hull_meV_per_atom": 68, "magnetic_order": "none"}, "notes_on_the_results": {"notes": ["Part of Ce 5d lies far down, among the s bands, which pull its lower mark down to −11.0 eV, and can pull its centre too, which comes out at −2.52 eV, so neither is given as a value.", "The highest energy at which Rb 4p holds most of the states is −9.81 eV, and the next band begins 6.80 eV above that.", "The remaining notes are on the crystal's structure and ground state.", "Its Ce comes out tetravalent, with no moment, which is doubtful in a compound without N, O, F or Cl: in our tests Ce was trivalent in all 30 such compounds that had a gap and a measured structure, though most of their formulas ask for that. So the real crystal, if it exists, may have moments on Ce, and then a narrower gap or none, whatever the method's usual error."]}, "run_times": {"this_property": ["Our DFT code, r²SCAN+rVV10 single point with density of states (11 atoms, 48 k-points, 567-point k-mesh for the density of states): 68 s on 16 vCPUs (Intel Xeon)."]}}